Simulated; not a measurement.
{"formula": "RaMoO3", "space_group": "P4/mmm", "property": "magnetic ordering temperature, exchange couplings and magnons", "method": {"name": "r²SCAN linear response, with a classical Monte Carlo", "program": "The DFT code and UppASD 6.0.2"}, "notes": ["These values belong to the calculated collinear order, which may well not be the real one, and another order would have others.", "The spins are turned slightly, with all the electrons free to relax, and the energy is mapped on E = −Σ J e·e over pairs of unit vectors, so a positive J favours parallel spins.", "The response leaves out the U with which the crystal was relaxed.", "The Curie–Weiss temperature is much rougher than an ordering temperature, and can have the wrong sign where couplings compete.", "A coupling's neighbours are the number of such pairs that an atom of its first site has, on average.", "The values leave out spin–orbit coupling.", "The remaining notes are on the crystal's structure and ground state.", "Nearly all the compounds of Ra from which the hull is built are copies of like elements' compounds, so a missing competing phase is likelier than usual.", "r²SCAN+U can choose the wrong magnetic order, or give one to a crystal that really has none.", "With a U, an order of the d orbitals can distort a crystal far more than it really does."], "caution": "Some of these results are doubtful; see the notes after them.", "values": {"neel_temperature_K": 561, "mean_field_temperature_K": 726, "curie_weiss_temperature_K": -296, "model_keeps_the_order": true, "magnon_bandwidth_meV": 298, "fastest_magnon_speed_km_per_s": 96, "slowest_magnon_speed_km_per_s": 53, "mean_spins_with_what_they_induce_μB": {"Mo": 1.57}, "chief_couplings": [{"pair": "Mo–Mo", "distance_Å": 4.01, "neighbours": 2, "spins": "parallel", "J_meV": 12.5}, {"pair": "Mo–Mo", "distance_Å": 4.18, "neighbours": 4, "spins": "opposed", "J_meV": -27.1}, {"pair": "Mo–Mo", "distance_Å": 5.8, "neighbours": 8, "spins": "opposed", "J_meV": -6.6}, {"pair": "Mo–Mo", "distance_Å": 8.02, "neighbours": 2, "spins": "parallel", "J_meV": 7.9}, {"pair": "Mo–Mo", "distance_Å": 8.37, "neighbours": 4, "spins": "parallel", "J_meV": 3.2}, {"pair": "Mo–Mo", "distance_Å": 9.05, "neighbours": 8, "spins": "opposed", "J_meV": 3.6}, {"pair": "Mo–Mo", "distance_Å": 12.03, "neighbours": 2, "spins": "parallel", "J_meV": -4.4}]}, "structure": {"cell": {"a": 4.184, "c": 4.01}, "sites": [["Ra", "1a", 0, 0, 0], ["Mo", "1d", 0.5, 0.5, 0.5], ["O", "1c", 0.5, 0.5, 0], ["O", "2e", 0, 0.5, 0.5]], "relaxed_in": "r²SCAN+U (U = 2.7 eV on Mo)", "starting_structure": "a guess, made by putting other elements into another crystal's structure, with its cell estimated from like compounds, by learned potentials and a fit to DFT's volumes"}, "ground_state": {"method": "r²SCAN+U", "program": "dft", "energy_above_hull_meV_per_atom": 15, "magnetic_order": "antiferromagnetic", "kind_of_order_is_decided_in_this_method": false}, "notes_on_the_results": {"notes": ["An oxide or a halide without a gap is often a false metal, whose couplings can be far from the real crystal's.", "In this calculation it is a metal.", "All of one atom's couplings add up to: Mo +188 meV. In such a sum each counts as positive where it favours this order. The model fades them out between 12 and 24 Å, and each sum is of the faded ones, though the chief couplings are given whole. In the model, parallel spins lie 132 meV per spin above this order, with the structure held.", "In the model this order is stable against every small turn, so no spiral, canting or other order lies lower.", "The magnons are from linear spin-wave theory without anisotropy. The higher magnons would be broadened by the electrons' spin flips.", "The response is on a k-mesh of 686 points, with a smearing of 0.1 eV.", "A metal's distant couplings converge slowly. In our test on 142 metals of up to 16 atoms, by the force theorem, a k-mesh 1.5 times as fine, with the couplings faded out by 36 Å, changed the mean-field temperature by a median 1%. It changed those stiffnesses and magnon speeds that we would give as values by a median 3%, and one in ten by over 14%, and it reversed the order's stability against small turns in 9 of the metals.", "The remaining notes are on the crystal's structure and ground state.", "The crystal's relaxation began in space group Pm-3m with 5 atoms in the primitive cell, and didn't keep that symmetry.", "The crystal lies 15 meV per atom above another structure of this formula, one built by analogy with a form of BaMoO₃, in space group I4/mmm.", "Against the structure on which the magnetic orders were first compared, the lowest one's relaxation strains the crystal by up to 3.0%.", "The crystal comes out as a metal with its U, which suits insulators: a U favours moments, and an order of charges or orbitals that would open a gap can be missed."]}, "run_times": {"this_property": ["r²SCAN single point (10 atoms, 175 k-points, spin-polarised, light settings): 26 s on 4 vCPUs (Intel Xeon).", "r²SCAN single point with exchange couplings (10 atoms, 686 k-points, spin-polarised): 8.6 min on 8 vCPUs (Intel Xeon).", "UppASD, classical Heisenberg Monte Carlo temperature scan with the model's ground state and spin waves (2 spins and 806 couplings per cell, supercells of some thousands of spins): 6.3 min on 2 vCPUs (AMD EPYC).", "Together these used 83 vCPU-minutes."]}}